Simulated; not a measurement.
{"series": "Loss of an alkene from OtBu in M(OtBu)2, in the gas", "what_changes": "the central atom, M", "about": "These values are gathered from the members' own records, and the series may have further members that aren't given here. A pair of members is compared in the methods that have both. The methods disagree on it if two put it in opposite orders, each by more than any stated margin, and it's otherwise too close to tell if one is within that margin. Signs are counted likewise. A percentage is null where the mean size is within the margin. Agreement between methods doesn't show that they're right.", "quantities": [{"quantity": "the reaction's enthalpy at 298 K, in kJ/mol", "methods_and_checks": ["Single points, in Gaussian bases, on PBE0-D3(BJ) structures, with shared vibrational and spin–orbit terms. CCSD(T) is in a triple-zeta basis, with MP2's correction to quadruple zeta. A member may never have been made. The check that follows covers only the members that are marked as within it. On 16 measured enthalpies of reductive elimination (of H2, CH4, SiH4 or a halogen, mostly from groups 13 and 14), ωB97M-V is off by a mean of 11 kJ/mol (3.7%), and passes the marks that were set beforehand."], "members": [{"member": "Be(OtBu)2", "ωB97M-V": 59.2, "PBE0-D3(BJ)": 64.2, "r²SCAN-D4": 61.6, "ωB97M(2)": 61.0, "CCSD(T)": 56.8}, {"member": "Mg(OtBu)2", "ωB97M-V": 59.0, "PBE0-D3(BJ)": 65.0, "r²SCAN-D4": 62.4, "ωB97M(2)": 61.7, "CCSD(T)": 60.1}, {"member": "Ca(OtBu)2", "ωB97M-V": 61.5, "PBE0-D3(BJ)": 68.7, "r²SCAN-D4": 66.1, "ωB97M(2)": 65.4, "CCSD(T)": 64.5}, {"member": "Sr(OtBu)2", "ωB97M-V": 62.5, "PBE0-D3(BJ)": 69.5, "r²SCAN-D4": 66.4, "ωB97M(2)": 66.2, "CCSD(T)": 65.3}, {"member": "Ba(OtBu)2", "ωB97M-V": 63.5, "PBE0-D3(BJ)": 71.1, "r²SCAN-D4": 68.0, "ωB97M(2)": 67.4, "CCSD(T)": 64.5}, {"member": "Zn(OtBu)2", "ωB97M-V": 59.3, "PBE0-D3(BJ)": 64.0, "r²SCAN-D4": 63.6, "ωB97M(2)": 63.2, "CCSD(T)": 63.7}, {"member": "Cd(OtBu)2", "ωB97M-V": 61.7, "PBE0-D3(BJ)": 66.9, "r²SCAN-D4": 66.8, "ωB97M(2)": 65.3, "CCSD(T)": 63.7}, {"member": "Ge(OtBu)2", "ωB97M-V": 55.6, "PBE0-D3(BJ)": 59.7, "r²SCAN-D4": 57.2, "ωB97M(2)": 58.6, "CCSD(T)": 55.7}, {"member": "Sn(OtBu)2", "ωB97M-V": 57.9, "PBE0-D3(BJ)": 62.4, "r²SCAN-D4": 59.6, "ωB97M(2)": 61.2, "CCSD(T)": 58.5}, {"member": "Pb(OtBu)2", "ωB97M-V": 59.2, "PBE0-D3(BJ)": 63.7, "r²SCAN-D4": 60.5, "ωB97M(2)": 63.4, "CCSD(T)": 60.8}, {"member": "S(OtBu)2", "ωB97M-V": 76.8, "PBE0-D3(BJ)": 79.4, "r²SCAN-D4": 79.9, "ωB97M(2)": 80.9, "CCSD(T)": 76.9}, {"member": "Se(OtBu)2", "ωB97M-V": 72.9, "PBE0-D3(BJ)": 76.2, "r²SCAN-D4": 75.7, "ωB97M(2)": 77.4, "CCSD(T)": 74.3}, {"member": "Te(OtBu)2", "ωB97M-V": 69.4, "PBE0-D3(BJ)": 73.4, "r²SCAN-D4": 71.2, "ωB97M(2)": 73.7, "CCSD(T)": 70.9}], "agreement": {"margin": 4.0, "all methods": {"on_each_member's_sign": {"agree": 13, "disagree": 0}, "on_each_pair's_order": {"agree": 37, "disagree": 0, "too_close_to_tell": 41}}, "PBE0-D3(BJ) against ωB97M-V": {"on_each_member's_sign": {"agree": 13, "disagree": 0}, "on_each_pair's_order": {"agree": 39, "disagree": 0, "too_close_to_tell": 39}, "mean_difference": 5.05, "mean_absolute_difference_as_percent_of_the_mean_size": 8.0, "mean_absolute_difference_in_changes_between_members_as_percent_of_their_mean_size": 26.0}, "r²SCAN-D4 against ωB97M-V": {"on_each_member's_sign": {"agree": 13, "disagree": 0}, "on_each_pair's_order": {"agree": 40, "disagree": 0, "too_close_to_tell": 38}, "mean_difference": 3.12, "mean_absolute_difference_as_percent_of_the_mean_size": 4.9, "mean_absolute_difference_in_changes_between_members_as_percent_of_their_mean_size": 22.6}, "ωB97M(2) against ωB97M-V": {"on_each_member's_sign": {"agree": 13, "disagree": 0}, "on_each_pair's_order": {"agree": 40, "disagree": 0, "too_close_to_tell": 38}, "mean_difference": 3.61, "mean_absolute_difference_as_percent_of_the_mean_size": 5.7, "mean_absolute_difference_in_changes_between_members_as_percent_of_their_mean_size": 12.1}, "CCSD(T) against ωB97M-V": {"on_each_member's_sign": {"agree": 13, "disagree": 0}, "on_each_pair's_order": {"agree": 39, "disagree": 0, "too_close_to_tell": 39}, "mean_difference": 1.32, "mean_absolute_difference_as_percent_of_the_mean_size": 2.7, "mean_absolute_difference_in_changes_between_members_as_percent_of_their_mean_size": 27.1}}}, {"quantity": "the saddle point's enthalpy over the separate reactants at 298 K, in kJ/mol", "methods_and_checks": ["Single points, in Gaussian bases, on PBE0-D3(BJ) structures, with shared vibrational and spin–orbit terms. CCSD(T) is in a triple-zeta basis, with MP2's correction to quadruple zeta. A member may never have been made. The check that follows covers only the members that are marked as within it. A check on 9 measured activation energies (of β-hydride elimination from alkyls of B, Al and Ga, and of the decay of SiH4, Si2H6 and GeH4) missed its marks, as only 5 gave a saddle in PBE0. With ωB97M-V added for such saddles, 9 of the same cases give one, and ωB97M-V is off by a mean of 10 kJ/mol (6.3%), and most on Si2H6, whose saddle lies under its products. Its changes between like molecules are 83% off, and too few are clear for a verdict."], "members": [{"member": "Be(OtBu)2", "ωB97M-V": 255.8, "PBE0-D3(BJ)": 250.1, "r²SCAN-D4": 234.2, "ωB97M(2)": 257.3, "CCSD(T)": 263.8}, {"member": "Mg(OtBu)2", "ωB97M-V": 261.7, "PBE0-D3(BJ)": 255.1, "r²SCAN-D4": 246.5, "ωB97M(2)": 263.4, "CCSD(T)": 267.9}, {"member": "Ca(OtBu)2", "ωB97M-V": 261.6, "PBE0-D3(BJ)": 256.2, "r²SCAN-D4": 253.6, "ωB97M(2)": 265.9, "CCSD(T)": 263.7}, {"member": "Sr(OtBu)2", "ωB97M-V": 252.9, "PBE0-D3(BJ)": 249.0, "r²SCAN-D4": 246.8, "ωB97M(2)": 256.9, "CCSD(T)": 254.4}, {"member": "Ba(OtBu)2", "ωB97M-V": 252.6, "PBE0-D3(BJ)": 250.8, "r²SCAN-D4": 247.8, "ωB97M(2)": 257.3, "CCSD(T)": 256.2}, {"member": "Zn(OtBu)2", "ωB97M-V": 249.5, "PBE0-D3(BJ)": 241.0, "r²SCAN-D4": 225.3, "ωB97M(2)": 248.9, "CCSD(T)": 255.4}, {"member": "Cd(OtBu)2", "ωB97M-V": 248.5, "PBE0-D3(BJ)": 236.5, "r²SCAN-D4": 225.1, "ωB97M(2)": 249.1, "CCSD(T)": 250.2}, {"member": "Ge(OtBu)2", "ωB97M-V": 233.6, "PBE0-D3(BJ)": 225.2, "r²SCAN-D4": 208.5, "ωB97M(2)": 233.5, "CCSD(T)": 239.6}, {"member": "Sn(OtBu)2", "ωB97M-V": 241.9, "PBE0-D3(BJ)": 233.2, "r²SCAN-D4": 217.0, "ωB97M(2)": 240.1, "CCSD(T)": 245.5}, {"member": "Pb(OtBu)2", "ωB97M-V": 243.2, "PBE0-D3(BJ)": 234.1, "r²SCAN-D4": 218.6, "ωB97M(2)": 241.0, "CCSD(T)": 245.0}, {"member": "S(OtBu)2", "ωB97M-V": 217.3, "PBE0-D3(BJ)": 194.9, "r²SCAN-D4": 172.2, "ωB97M(2)": 221.0, "CCSD(T)": 220.8}, {"member": "Se(OtBu)2", "ωB97M-V": 224.0, "PBE0-D3(BJ)": 204.3, "r²SCAN-D4": 182.1, "ωB97M(2)": 224.2, "CCSD(T)": 225.1}, {"member": "Te(OtBu)2", "ωB97M-V": 224.9, "PBE0-D3(BJ)": 208.0, "r²SCAN-D4": 186.6, "ωB97M(2)": 223.8, "CCSD(T)": 225.9}], "agreement": {"margin": 4.0, "all methods": {"on_each_member's_sign": {"agree": 13, "disagree": 0}, "on_each_pair's_order": {"agree": 62, "disagree": 3, "too_close_to_tell": 13}}, "PBE0-D3(BJ) against ωB97M-V": {"on_each_member's_sign": {"agree": 13, "disagree": 0}, "on_each_pair's_order": {"agree": 67, "disagree": 0, "too_close_to_tell": 11}, "mean_difference": -9.93, "mean_absolute_difference_as_percent_of_the_mean_size": 4.1, "mean_absolute_difference_in_changes_between_members_as_percent_of_their_mean_size": 41.1}, "r²SCAN-D4 against ωB97M-V": {"on_each_member's_sign": {"agree": 13, "disagree": 0}, "on_each_pair's_order": {"agree": 67, "disagree": 0, "too_close_to_tell": 11}, "mean_difference": -23.3, "mean_absolute_difference_as_percent_of_the_mean_size": 9.6, "mean_absolute_difference_in_changes_between_members_as_percent_of_their_mean_size": 87.3}, "ωB97M(2) against ωB97M-V": {"on_each_member's_sign": {"agree": 13, "disagree": 0}, "on_each_pair's_order": {"agree": 67, "disagree": 0, "too_close_to_tell": 11}, "mean_difference": 1.15, "mean_absolute_difference_as_percent_of_the_mean_size": 0.8, "mean_absolute_difference_in_changes_between_members_as_percent_of_their_mean_size": 16.6}, "CCSD(T) against ωB97M-V": {"on_each_member's_sign": {"agree": 13, "disagree": 0}, "on_each_pair's_order": {"agree": 68, "disagree": 0, "too_close_to_tell": 10}, "mean_difference": 3.54, "mean_absolute_difference_as_percent_of_the_mean_size": 1.5, "mean_absolute_difference_in_changes_between_members_as_percent_of_their_mean_size": 15.6}}}]}